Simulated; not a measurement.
{"formula": "Na2Zr(OH)6", "space_group": "P-3", "property": "effective masses", "method": {"name": "r²SCAN+rVV10 without spin–orbit coupling or phonons, as the bare bands' conductivity masses, averaged over each edge's carriers at 300 K", "program": "The DFT code and BoltzTraP2 26.3.1"}, "notes": ["A carrier's mass is the harmonic mean over directions.", "The distance to the next band is the least at one k-point, among the states within 0.1 eV of the edge.", "The remaining notes are on the crystal's structure and ground state.", "The gap in r²SCAN+rVV10 is typically 20 to 30% too narrow, by our tests."], "caution": "Some of these results are doubtful; see the notes after them.", "values": {"electron_mass_mₑ": 3.1, "electron_masses_by_direction_mₑ": {"in the ab plane": 7.4, "along c": 1.5}, "electron_density_of_states_mass_mₑ": 6.5, "effective_density_of_conduction_states_at_300_K_per_cm3": 4.2e+20, "conduction_bottom_at": "Γ", "distance_to_the_next_conduction_band_eV": 0.11, "hole_mass_mₑ": 3.3, "hole_masses_by_direction_mₑ": {"in the ab plane": 2.5, "along c": 11}, "hole_density_of_states_mass_mₑ": 8.8, "effective_density_of_valence_states_at_300_K_per_cm3": 6.5e+20, "valence_top_at": "Γ", "distance_to_the_next_valence_band_eV": 0.0}, "structure": {"cell": {"a": 5.896, "c": 4.684}, "sites": [["Na", "2d", "1/3", "2/3", 0.0389], ["Zr", "1a", 0, 0, 0], ["O", "6g", 0.009, 0.3026, 0.752], ["H", "6g", 0.1111, 0.3522, 0.5773]], "relaxed_in": "r²SCAN+rVV10", "starting_structure": "a calculated one, made by putting other elements into a structure from the Materials Project or the Crystallography Open Database and relaxing it with the learned potential PET-OMat"}, "ground_state": {"method": "r²SCAN+rVV10", "program": "dft", "energy_above_hull_meV_per_atom": 11, "magnetic_order": "none"}, "notes_on_the_results": {"notes": ["Two bands meet at the valence top, to within 5 meV.", "With spin–orbit coupling the conduction bottom is at M, so the electrons' masses may differ from these."], "on_the_method": {"known_error": "We have no test on bands as narrow as its electrons' and holes', whose masses depend strongly on the functional, and whose real carriers often hop as small polarons."}}, "run_times": {"this_property": ["r²SCAN+rVV10 single point with band energies, 5 runs (15 atoms, 80 k-points): from 5 s (bands at 296 k-points) to 8 s (bands at 74 k-points) on 16 vCPUs, summing to 31 s.", "BoltzTraP2, band interpolation and Boltzmann transport (15 atoms, 7 bands, 596 irreducible k-points): 13 s on 4 vCPUs (AMD EPYC).", "Together these used 9.1 vCPU-minutes."]}}